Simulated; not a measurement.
{"formula": "Cu2O(AsO4)", "space_group": "Pc", "property": "effective masses", "method": {"name": "r²SCAN without spin–orbit coupling or phonons, as the bare bands' conductivity masses, averaged over each edge's carriers at 300 K", "program": "The DFT code and BoltzTraP2 26.3.1", "known_error": "Our tests don't cover masses that fail their checks, or that are from a gap under 0.1 eV."}, "notes": ["Carrier masses, by BoltzTraP2 on the DFT code's bands in r²SCAN without spin–orbit coupling, whose gap is 0.08 eV. They are averaged over the carriers in all of a band edge's valleys at 300 K, with one relaxation time. Below, k is in the reciprocal axes of the conventional cell. The figures in these notes are only a guide, and aren't given as values.", "Values are capped at 50 mₑ. A heavier mass is only rough, and the interpolation's noise can make it far too light.", "The remaining notes are on the crystal's structure and ground state.", "r²SCAN can choose the wrong magnetic order, or give one to a crystal that really has none."], "caution": "Some of these results are doubtful; see the notes after them.", "values": {"electron_mass_mₑ": null, "hole_mass_mₑ": null}, "structure": {"cell": {"a": 5.791, "b": 8.441, "c": 9.88, "beta": 125.33}, "sites": [["Cu", "2a", 0, 0.1374, 0], ["Cu", "2a", 0.064, 0.2587, 0.3542], ["Cu", "2a", 0.5583, 0.247, 0.3574], ["Cu", "2a", 0.6396, 0.358, 0.7089], ["As", "2a", 0.0337, 0.4937, 0.0958], ["As", "2a", 0.5883, 0.0013, 0.6139], ["O", "2a", 0.1888, 0.1825, 0.2233], ["O", "2a", 0.2392, 0.0382, 0.5249], ["O", "2a", 0.382, 0.4782, 0.1844], ["O", "2a", 0.444, 0.3243, 0.4836], ["O", "2a", 0.6669, 0.0095, 0.9778], ["O", "2a", 0.6743, 0.1747, 0.2218], ["O", "2a", 0.797, 0.1442, 0.7584], ["O", "2a", 0.8416, 0.3527, 0.948], ["O", "2a", 0.9347, 0.3251, 0.4979], ["O", "2a", 0.9447, 0.4778, 0.2318]], "relaxed_in": "r²SCAN", "starting_structure": "a calculated one from the Materials Project"}, "ground_state": {"method": "r²SCAN", "program": "dft", "energy_above_hull_meV_per_atom": 36, "magnetic_order": "antiferromagnetic"}, "notes_on_the_results": {"notes": ["Electrons, whose edge lies at a point near k = (0.2, 0.47, −0.64): 4.82 mₑ along b, 5.37 at 4° from the normal to the ab plane and 59 at 4° from a, with a harmonic mean of 7.30. Their density-of-states mass, with all bands and valleys, is 7.76 mₑ. At the edge's own wavevector, the next band of its spin lies 0.63 eV higher. Among the states within 0.1 eV of the edge, that vertical distance falls to about 0.21 eV.", "Holes, whose edge lies at Γ: 2.74 mₑ at 14° from the normal to the ab plane, 3.52 at 14° from a and 6.47 along b, with a harmonic mean of 3.73. Their density-of-states mass, with all bands and valleys, is 3.46 mₑ. At the edge's own wavevector, the next band of its spin lies 0.30 eV lower. Among the states within 0.1 eV of the edge, that vertical distance falls to about 0.14 eV.", "With a gap under 0.1 eV the masses are unsure, since a slight error in the levels could close it, or change a light mass greatly.", "The remaining notes are on the crystal's structure and ground state.", "The crystal's relaxation began in space group P2_1/c with 32 atoms in the primitive cell, and didn't keep that symmetry.", "Without a U, the gap in r²SCAN of a compound with moments on an open d shell can be several times too narrow."]}, "run_times": {"this_property": ["r²SCAN single point with band energies, 7 runs (32 atoms, 240 k-points, spin-polarised): from 3.1 min (bands at 74 k-points) to 6.8 min (bands at 284 k-points) on 16 vCPUs (AMD EPYC), summing to 37 min.", "BoltzTraP2, band interpolation and Boltzmann transport (32 atoms, 14 bands, 318 irreducible k-points): 5 s on 4 vCPUs (Intel Xeon).", "Together these used 9.8 vCPU-hours."]}}